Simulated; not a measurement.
{"formula": "Sc3AlO6", "space_group": "R-3", "property": "core-level binding energy in X-ray photoemission", "of": {"line": "Al 2p3/2"}, "method": {"name": "HSE06 without the valence electrons' spin–orbit coupling, with a core electron taken out of one atom in a supercell of 40 atoms, and the valence electrons relaxed (ΔSCF)", "program": "dft", "known_error": "In our tests without moments, this calculation in HSE06 missed 25 measured lines of B to Ti by 0.45 eV on average, mostly on the low side."}, "notes": ["The hole leaves the supercell charged. The DFT code adds 0.68 eV for its periodic images, with the electrons' permittivity of 4.0 that it gives in r²SCAN.", "Counted from the valence band's top, an energy tells as much of that top as of the atom's charge, and a spectrum that is counted from the Fermi level would lie higher.", "The sites of Al are numbered as the structure lists them, and a value without a site is the mean over its atoms.", "The energies are the calculation's own, with no measured line to set their scale. In the supercell, the DFT code's search for a lower state of the electrons was off. Satellites, vibrations and surfaces are left out.", "The remaining notes are on the crystal's structure and ground state.", "The gap in r²SCAN is typically 20 to 30% too narrow, by our tests."], "values": {"binding_energy_from_the_valence_band_top_eV": 70.37, "binding_energy_from_the_valence_band_top_by_site_eV": {"Al1": 70.27, "Al2": 70.47}, "counted_from": "the valence band's top"}, "structure": {"cell": {"a": 8.681, "c": 10.098}, "sites": [["Sc", "18f", 0.0423, 0.2679, 0.205], ["Al", "3a", 0, 0, 0], ["Al", "3b", 0, 0, 0.5], ["O", "18f", 0.0269, 0.1846, 0.8843], ["O", "18f", 0.0263, 0.202, 0.4011]], "relaxed_in": "r²SCAN", "starting_structure": "a calculated one from the Alexandria database"}, "ground_state": {"method": "r²SCAN", "program": "dft", "energy_above_hull_meV_per_atom": 0, "magnetic_order": "none"}, "notes_on_the_results": {"notes": ["The same calculation in plain r²SCAN gives a mean of 72.75 eV. Part of that difference is the core's own, and alike in all of the element's crystals."]}, "run_times": {"this_property": ["HSE06 single point (20 atoms, 16 k-points): 7 s on 16 vCPUs (AMD EPYC).", "r²SCAN DFPT permittivity and Born charges with their ground state (20 atoms, 54 k-points, 54-point k-mesh for the density and further k-points of its own for the field's response): 7 s on 16 vCPUs (AMD EPYC).", "pydefect, image-charge correction: 1 s on 4 vCPUs (Intel Xeon).", "HSE06 ΔSCF core-level binding energy from a ground state and a spin-polarised core-hole run, 2 runs (40 atoms, 2×2×2 k-mesh): 1.7 to 1.9 min each on 16 vCPUs (AMD EPYC).", "r²SCAN single point (20 atoms, 16 k-points): 4 s on 4 vCPUs (AMD EPYC).", "r²SCAN ΔSCF core-level binding energy from a ground state and a spin-polarised core-hole run, 2 runs (40 atoms, 2×2×2 k-mesh): 9 to 11 s each on 16 vCPUs (AMD EPYC).", "Together these used 68 vCPU-minutes."]}}